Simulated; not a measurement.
{"formula": "LaYRh2Ga2", "space_group": "P-3m1", "property": "plasma frequency and Fermi velocity", "method": {"name": "r²SCAN", "program": "The DFT code and BoltzTraP2 26.3.1", "known_error": "In our tests on 28 metals, its plasma frequencies missed the measured ones by 13% in the median and were mostly too high, most of all in the magnets Fe and FeSn, at 1.7 and 2.6 times the measured."}, "notes": ["BoltzTraP2 interpolated the bands from 1322 irreducible k-points. The sums over the Fermi surface are at 300 K, without spin–orbit coupling. The plasma frequency is Drude's, unscreened. All electrons are taken to have one mean free path λ, which isn't calculated. Correlations that make electrons heavier are left out."], "values": {"plasma_frequency_eV": 4.48, "rms_fermi_velocity_1e5_m_per_s": 5.37, "resistivity_times_mean_free_path_1e-16_ohm_m2": 14.1, "lowest_plasma_frequency_eV": 3.13, "highest_plasma_frequency_eV": 5.02, "resistivity_times_mean_free_path_along_best_axis_1e-16_ohm_m2": 11.8, "resistivity_times_mean_free_path_along_worst_axis_1e-16_ohm_m2": 23.5}, "structure": {"cell": {"a": 4.348, "c": 7.675}, "sites": [["La", "1a", 0, 0, 0], ["Y", "1b", 0, 0, 0.5], ["Rh", "2d", "1/3", "2/3", 0.2758], ["Ga", "2d", "1/3", "2/3", 0.7248]], "relaxed_in": "r²SCAN", "starting_structure": "a calculated one from the Alexandria database"}, "ground_state": {"method": "r²SCAN", "program": "dft", "energy_above_hull_meV_per_atom": 54, "magnetic_order": "none"}, "notes_on_the_results": {"notes": ["The plasma frequency is 5.02 eV in the ab plane and 3.13 along c, with a root mean square of 4.48. On their own k-mesh, these sums have 0.56 states per eV and atom at the Fermi level.", "The resistivity times λ is 11.8 × 10⁻¹⁶ Ω m² in the ab plane and 23.5 along c, with a harmonic mean of 14.1."]}, "run_times": {"this_property": ["r²SCAN single point with band energies, 2 runs (6 atoms, 405 k-points): 12 s (bands at 76 k-points) and 15 s (bands at 202 k-points) on 4 vCPUs (AMD EPYC).", "r²SCAN single point with band energies, 5 runs (6 atoms, 405 k-points): from 5 s (bands at 320 k-points) to 19 s (bands at 1,322 k-points) on 16 vCPUs (AMD EPYC), summing to 48 s.", "BoltzTraP2, band interpolation and Boltzmann transport, 4 runs (6 atoms, 6 bands): from 7 s (76 irreducible k-points) to 22 s (1,322 irreducible k-points) on 4 vCPUs (AMD EPYC), summing to 47 s.", "Together these used 18 vCPU-minutes."]}}